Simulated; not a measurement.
{"material": "amorphous SiO₂/largely crystalline HfO₂ with an oxide layer of 75% Rb and 25% Ge", "family": "dipole layers between amorphous silica and largely crystalline hafnia", "design": {"dopant": "Rb", "codopant": "Ge", "share": 25}, "added_cations_1e14_per_cm2": {"Ge": 1.81, "Rb": 5.44}, "method": "Learned potentials made this structure. NEP89 quenched the two films, and PET-MAD relaxed them, and then, with every mass set to 25 u, melted the middle of the stack at 5000 K, held it at 3200 K for 4.5 ps, cooled it to 1400 K in 9 ps and then to 100 K, and relaxed it. r²SCAN at 500 eV (PAW, Γ point, dipole correction) then relaxed it for up to 12 steps, towards 0.12 eV/Å. Atoms tagged 0 stayed where the potentials put them, and those tagged 2 moved as one body. The undoped stacks' and crystalline oxides' values were calculated beforehand in the DFT code, with the same PAW files. A threshold shift is the vacuum step of a blank, which is the same stack with a layer of HfO₂, less this stack's.", "check_against_measurements": "This method missed its check: for six elements, differences between mean shifts were 0.32 V off, where 0.25 was allowed and predicting no change gives 0.44. That supports a large change's direction, and not its size. The other quantities are unchecked. No measured shift was compared for Ge. No measured shift was compared for Rb.", "limits": "There is no silicon channel, gate metal or fixed charge, and the layer was put at the interface by hand. The potentials have no explicit long-range electrostatics. PET-MAD's energies favour large dipoles more than r²SCAN's do, so it probably exaggerates differences between layers. The slab's free faces can set its gap. The melt's height is fixed by an assumed volume for each oxide, which the added thickness mostly repeats.", "note": "This is one small glass. Its step scatters from glass to glass by 0.6 to 1.2 V, depending on the layer, so only the mean of many is a prediction. A state's shares are as the DFT code divides it among the atoms, and another division would give other shares.", "zero_of_the_shifts": "The blank only adds HfO₂ to HfO₂, which should shift nothing, yet its vacuum step lies 0.26 ± 0.05 V from that of the stack with no layer, for an unknown cause. So the zero of these shifts is unsure by about that much, and those from the blank were mostly more negative than the measured ones.", "threshold_shift_of_all_cells_V": {"mean": -1.638, "standard_error": 0.102, "cells": 123, "mean_from_the_stack_with_no_layer": -1.373}, "r2SCAN": {"vacuum_step_hafnia_less_silica_eV": -0.941, "slab_gap_eV": 4.034, "highest_filled_state_shares": {"O": 0.93, "Si": 0.04, "Hf": 0.01, "Rb": 0.01, "Ge": 0.0}, "lowest_empty_state_shares": {"O": 0.55, "Si": 0.05, "Hf": 0.13, "Rb": 0.23, "Ge": 0.04}, "threshold_shift_V": -0.739, "largest_force_left_eV_per_angstrom": 0.153, "dopants": {"Ge": {"effective_coordination_number": 4.08, "oxygen_bond_angstrom": 1.783, "share_of_its_oxygens_on_Si": 0.25, "share_of_its_oxygens_on_Hf": 0.5}, "Rb": {"effective_coordination_number": 4.46, "oxygen_bond_angstrom": 2.879, "share_of_its_oxygens_on_Si": 0.47, "share_of_its_oxygens_on_Hf": 0.53}}, "Si_O_Si_bridges": 44, "oxygens_on_one_Si": 8, "O_O_bonds": 0}, "structure_from_the_learned_potentials": {"cell_angstrom": [10.5, 10.5, 30.0], "elements": "O O Si O O Si O Si Si O O O Si O O O O O O O O O O Si O O O O O Si Si O Si Si O O O O Si O O O O Si Si O Si Si Si O O Si Si O Si O O O Si O O O Si O Si O O Si O O O Si O O Hf O O O Hf O Hf O O O O O O Hf O O Hf O O O O O Hf O Hf O Hf O Hf O Hf Hf O Hf Hf Hf O Hf O O Hf O O Hf O Hf O Hf O O O O O O O O Hf Hf O Hf O O O O Hf O Hf O O O O Rb Rb Ge O O O O Ge O Rb Rb O Rb Rb", "tags": "101110010000011110111100011001100101111000100010100000101101001000011010121221211211122112111121122211222212222121212122112212211112111222211212111111111111111", "positions_angstrom": [[7.014, 7.836, 11.939], [4.267, 9.809, 9.07], [2.003, 2.852, 10.712], [8.211, 2.469, 18.713], [0.784, 2.727, 11.785], [1.011, 0.326, 7.023], [6.202, 9.382, 7.15], [8.056, 0.324, 12.418], [4.406, 6.244, 7.492], [1.91, 1.123, 5.922], [3.037, 5.492, 7.882], [6.726, 3.792, 5.462], [10.164, 8.204, 6.91], [1.246, 6.403, 9.989], [7.283, 2.435, 16.074], [4.659, 8.908, 11.744], [9.51, 1.172, 17.062], [7.624, 4.59, 7.88], [2.331, 9.301, 10.812], [5.304, 8.15, 14.163], [3.129, 7.927, 16.014], [2.682, 1.38, 10.348], [8.337, 10.475, 8.14], [10.288, 6.881, 9.452], [7.386, 8.302, 9.189], [1.464, 3.624, 9.396], [9.075, 0.267, 13.588], [5.408, 3.419, 7.744], [9.9, 5.67, 8.446], [3.159, 8.328, 11.83], [5.914, 8.762, 12.736], [10.489, 1.35, 7.728], [3.357, 1.663, 6.448], [2.036, 5.611, 11.182], [8.288, 2.269, 6.809], [0.796, 5.323, 12.2], [3.026, 3.16, 14.719], [1.714, 5.466, 16.054], [8.011, 8.332, 10.706], [9.252, 4.658, 5.958], [2.946, 2.609, 7.729], [0.332, 9.541, 6.297], [2.782, 8.294, 13.447], [2.288, 4.052, 8.058], [7.985, 3.82, 6.49], [8.599, 2.178, 9.444], [7.984, 2.962, 10.688], [4.647, 9.438, 7.529], [2.792, 10.367, 9.627], [0.233, 6.815, 6.275], [1.908, 10.267, 8.247], [6.268, 4.406, 8.733], [8.918, 1.454, 8.047], [4.84, 5.424, 6.126], [10.274, 4.001, 12.288], [10.433, 8.205, 8.524], [6.568, 10.219, 13.006], [6.619, 3.766, 10.187], [7.622, 9.087, 7.804], [9.263, 7.275, 10.662], [4.16, 0.255, 6.676], [5.475, 5.844, 8.7], [8.528, 2.506, 17.026], [4.175, 7.852, 7.282], [10.364, 5.351, 6.914], [8.543, 8.26, 6.751], [1.026, 4.237, 7.056], [3.779, 7.539, 14.555], [2.914, 4.18, 11.195], [4.233, 2.712, 5.532], [9.068, 4.057, 11.17], [5.255, 3.833, 6.147], [8.148, 4.299, 20.496], [6.724, 0.793, 24.478], [6.982, 2.55, 20.404], [6.727, 4.293, 24.487], [1.473, 0.791, 24.478], [0.347, 7.778, 17.044], [2.769, 9.534, 24.109], [8.149, 0.778, 20.584], [6.999, 6.051, 20.332], [9.494, 2.541, 22.718], [5.637, 0.794, 20.896], [0.286, 2.566, 19.024], [3.158, 9.611, 18.857], [9.166, 7.793, 24.53], [6.772, 6.04, 22.526], [4.413, 4.103, 18.929], [2.797, 6.695, 18.471], [6.769, 9.543, 22.52], [1.712, 6.082, 20.406], [9.67, 3.981, 13.72], [0.399, 0.802, 20.871], [2.909, 0.803, 20.778], [6.773, 2.55, 22.524], [0.432, 4.327, 20.888], [9.609, 4.352, 19.049], [1.521, 6.037, 22.526], [2.771, 2.537, 24.112], [6.725, 7.794, 24.479], [7.092, 9.504, 20.37], [5.637, 9.545, 18.91], [8.02, 9.54, 24.104], [4.241, 9.536, 22.718], [0.107, 0.791, 23.004], [8.022, 2.539, 24.108], [5.653, 7.811, 20.871], [8.021, 6.04, 24.111], [2.77, 6.035, 24.113], [0.106, 7.79, 23.005], [3.914, 7.787, 24.536], [4.326, 0.779, 19.363], [3.919, 4.285, 24.538], [5.629, 4.239, 20.782], [5.355, 7.787, 23.008], [0.37, 7.804, 20.778], [4.244, 6.038, 22.725], [9.617, 0.756, 19.138], [1.473, 7.787, 24.481], [0.11, 4.29, 23.008], [2.947, 7.796, 20.728], [1.756, 9.584, 20.442], [9.166, 0.788, 24.529], [9.492, 9.541, 22.712], [5.444, 6.095, 18.939], [3.914, 0.782, 24.531], [1.524, 2.547, 22.525], [4.244, 4.508, 16.978], [2.9, 4.439, 20.234], [3.115, 2.368, 18.806], [4.359, 7.894, 19.292], [5.36, 4.29, 23.012], [8.175, 7.771, 20.597], [1.725, 2.581, 20.387], [5.601, 2.435, 18.897], [4.246, 2.54, 22.724], [1.519, 9.538, 22.522], [9.169, 4.288, 24.532], [5.355, 0.788, 23.006], [0.366, 5.956, 18.921], [9.663, 7.802, 19.053], [1.476, 4.29, 24.486], [8.429, 9.474, 18.735], [9.494, 6.04, 22.722], [3.973, 5.93, 14.52], [1.681, 10.31, 16.607], [0.45, 1.965, 14.638], [1.856, 6.933, 17.002], [8.389, 9.855, 11.11], [9.309, 3.95, 17.062], [8.344, 6.15, 18.703], [3.145, 6.74, 11.525], [3.208, 4.603, 15.548], [7.63, 1.837, 11.822], [7.488, 10.097, 15.934], [5.619, 2.582, 13.816], [0.416, 9.648, 18.947], [6.889, 5.304, 16.27], [10.046, 6.54, 14.44]]}, "structure_after_r2SCAN": {"cell_angstrom": [10.5, 10.5, 30.0], "elements": "O O Si O O Si O Si Si O O O Si O O O O O O O O O O Si O O O O O Si Si O Si Si O O O O Si O O O O Si Si O Si Si Si O O Si Si O Si O O O Si O O O Si O Si O O Si O O O Si O O Hf O O O Hf O Hf O O O O O O Hf O O Hf O O O O O Hf O Hf O Hf O Hf O Hf Hf O Hf Hf Hf O Hf O O Hf O O Hf O Hf O Hf O O O O O O O O Hf Hf O Hf O O O O Hf O Hf O O O O Rb Rb Ge O O O O Ge O Rb Rb O Rb Rb", "tags": "101110010000011110111100011001100101111000100010100000101101001000011010121221211211122112111121122211222212222121212122112212211112111222211212111111111111111", "positions_angstrom": [[7.066, 7.854, 11.903], [4.267, 9.809, 9.07], [2.041, 2.864, 10.681], [9.126, 3.267, 18.805], [0.835, 2.712, 11.759], [1.011, 0.326, 7.023], [6.202, 9.382, 7.15], [8.085, 0.364, 12.374], [4.406, 6.244, 7.492], [1.91, 1.123, 5.922], [3.037, 5.492, 7.882], [6.726, 3.792, 5.462], [10.164, 8.204, 6.91], [1.247, 6.408, 9.994], [8.016, 3.144, 16.285], [4.725, 8.911, 11.7], [10.339, 1.949, 17.106], [7.624, 4.59, 7.88], [2.366, 9.328, 10.834], [5.474, 8.206, 14.119], [3.531, 8.267, 16.031], [2.72, 1.397, 10.32], [8.337, 10.475, 8.14], [10.288, 6.881, 9.452], [7.386, 8.302, 9.189], [1.455, 3.621, 9.381], [9.125, 0.396, 13.528], [5.408, 3.419, 7.744], [9.9, 5.67, 8.446], [3.218, 8.364, 11.85], [5.994, 8.804, 12.688], [10.489, 1.35, 7.728], [3.357, 1.663, 6.448], [2.048, 5.633, 11.19], [8.288, 2.269, 6.809], [0.822, 5.296, 12.206], [3.55, 3.334, 15.372], [2.333, 5.783, 16.653], [8.05, 8.353, 10.69], [9.252, 4.658, 5.958], [2.946, 2.609, 7.729], [0.332, 9.541, 6.297], [2.912, 8.393, 13.472], [2.288, 4.052, 8.058], [7.985, 3.82, 6.49], [8.599, 2.178, 9.444], [7.999, 2.977, 10.686], [4.647, 9.438, 7.529], [2.802, 10.372, 9.626], [0.233, 6.815, 6.275], [1.908, 10.267, 8.247], [6.268, 4.406, 8.733], [8.918, 1.454, 8.047], [4.84, 5.424, 6.126], [10.33, 3.96, 12.317], [10.433, 8.205, 8.524], [6.633, 10.259, 12.948], [6.646, 3.796, 10.188], [7.622, 9.087, 7.804], [9.277, 7.276, 10.652], [4.16, 0.255, 6.676], [5.475, 5.844, 8.7], [9.348, 3.273, 17.106], [4.175, 7.852, 7.282], [10.364, 5.351, 6.914], [8.543, 8.26, 6.751], [1.026, 4.237, 7.056], [3.96, 7.696, 14.579], [2.933, 4.206, 11.152], [4.233, 2.712, 5.532], [9.087, 4.039, 11.236], [5.255, 3.833, 6.147], [9.065, 5.092, 20.574], [7.656, 1.608, 24.558], [7.903, 3.35, 20.494], [7.659, 5.107, 24.568], [2.404, 1.606, 24.558], [1.01, 8.44, 17.187], [3.7, 10.348, 24.189], [9.075, 1.579, 20.652], [7.903, 6.853, 20.418], [10.426, 3.356, 22.799], [6.564, 1.587, 20.977], [1.192, 3.37, 19.08], [4.068, 10.414, 18.948], [10.097, 8.608, 24.61], [7.704, 6.854, 22.606], [5.302, 4.903, 19.06], [3.655, 7.501, 18.608], [7.701, 10.358, 22.601], [2.634, 6.889, 20.512], [9.848, 3.832, 13.789], [1.316, 1.612, 20.932], [3.827, 1.602, 20.872], [7.705, 3.364, 22.604], [1.329, 5.141, 20.955], [10.492, 5.132, 19.104], [2.452, 6.852, 22.606], [3.703, 3.352, 24.192], [7.656, 8.609, 24.559], [7.992, 10.311, 20.451], [6.54, 10.338, 18.98], [8.952, 10.354, 24.184], [5.172, 10.35, 22.799], [1.038, 1.606, 23.084], [8.953, 3.354, 24.188], [6.562, 8.613, 20.944], [8.953, 6.854, 24.191], [3.701, 6.849, 24.194], [1.038, 8.604, 23.085], [4.846, 8.602, 24.616], [5.233, 1.587, 19.464], [4.851, 5.1, 24.618], [6.553, 5.065, 20.877], [6.287, 8.602, 23.088], [1.285, 8.6, 20.832], [5.175, 6.852, 22.805], [10.528, 1.554, 19.19], [2.404, 8.601, 24.561], [1.041, 5.105, 23.089], [3.869, 8.615, 20.848], [2.662, 10.388, 20.514], [10.097, 1.602, 24.61], [10.424, 10.356, 22.793], [6.34, 6.887, 19.004], [4.845, 1.596, 24.612], [2.455, 3.362, 22.605], [5.059, 5.201, 17.079], [3.813, 5.242, 20.368], [4.017, 3.18, 18.925], [5.24, 8.688, 19.389], [6.292, 5.104, 23.092], [9.067, 8.58, 20.681], [2.619, 3.386, 20.465], [6.507, 3.253, 19.012], [5.177, 3.354, 22.805], [2.451, 10.353, 22.602], [10.1, 5.103, 24.612], [6.286, 1.602, 23.086], [1.324, 6.713, 18.965], [10.543, 8.626, 19.119], [2.408, 5.104, 24.567], [9.324, 10.276, 18.813], [10.425, 6.855, 22.802], [4.018, 6.08, 14.559], [2.769, 11.124, 16.671], [0.786, 1.678, 14.361], [2.438, 7.428, 17.303], [8.454, 9.875, 11.085], [10.073, 4.748, 17.106], [9.258, 6.934, 18.807], [3.133, 6.773, 11.559], [3.727, 4.907, 15.944], [7.614, 1.861, 11.798], [8.171, 10.782, 16.157], [6.383, 3.236, 14.132], [1.336, 10.454, 18.996], [7.594, 6.096, 16.429], [10.824, 6.218, 14.817]]}, "run_times": ["melt and quench of 2 cells with the learned potential PET-MAD, 64 runs (159 atoms): 2,054 to 6,371 s each on 4 vCPUs (AMD EPYC, Intel Xeon).", "r²SCAN relaxation, 125 runs (159 atoms): 105 to 773 s each on 16 vCPUs (AMD EPYC, Intel Xeon).", "HSE06 single point, 4 runs (159 atoms): 440 to 1,208 s each on 16 vCPUs (AMD EPYC, Intel Xeon)."]}